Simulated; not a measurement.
{"formula": "Y5Rh4Sn", "space_group": "P4/mmm", "property": "electric field gradients and quadrupole couplings", "method": {"name": "r²SCAN", "program": "dft", "known_error": "In our tests on 74 crystals, 83 quadrupole couplings of various elements lay typically 10% from the measured ones, and within 25% four times in five, though small ones can be far off."}, "notes": ["The gradients are for atoms at rest. Vzz is the tensor's principal value of largest size. A site's number counts its element's sites in the structure's order.", "Spin–orbit coupling is left out, which can move the gradients at and beside Sn. In our tests it moved some heavy elements' by next to nothing, and Bi's in Bi₂Se₃ by over half."], "caution": "Some of these results are doubtful; see the notes after them.", "structure": {"cell": {"a": 3.382, "c": 18.66}, "sites": [["Y", "1a", 0, 0, 0], ["Y", "2g", 0, 0, 0.1865], ["Y", "2g", 0, 0, 0.3724], ["Rh", "2h", 0.5, 0.5, 0.093], ["Rh", "2h", 0.5, 0.5, 0.281], ["Sn", "1d", 0.5, 0.5, 0.5]], "relaxed_in": "r²SCAN", "starting_structure": "a calculated one from the Alexandria database"}, "values": {"sites": {"Y1": {"Vzz_1e21_V_per_m2": -2.12, "asymmetry": 0.0}, "Y2": {"Vzz_1e21_V_per_m2": -3.28, "asymmetry": 0.0}, "Y3": {"Vzz_1e21_V_per_m2": -2.44, "asymmetry": 0.0}, "Rh1": {"Vzz_1e21_V_per_m2": 1.96, "asymmetry": 0.0, "Vzz_axis": "along c"}, "Rh2": {"Vzz_1e21_V_per_m2": 2.22, "asymmetry": 0.0, "Vzz_axis": "along c"}, "Sn": {"Vzz_1e21_V_per_m2": -19.6, "asymmetry": 0.0}}}, "ground_state": {"method": "r²SCAN", "program": "dft", "energy_above_hull_meV_per_atom": 43, "magnetic_order": "none"}, "notes_on_the_results": {"notes": ["By Löwdin's projections, Rh1's d orbitals hold 8.47 electrons, and dxy + dx²−y² − (dxz + dyz)/2 − dz² is −0.03, with z along the axis of Vzz; Rh2's d orbitals hold 8.45 electrons, and dxy + dx²−y² − (dxz + dyz)/2 − dz² is −0.08, with z along the axis of Vzz. These counts move charge from anions to cations, so they compare only between sites with like neighbours, and to about 0.03 electron. A positive imbalance makes Vzz more positive, but uneven p orbitals, which aren't counted, often outweigh it.", "At Y1, Y2, Y3 and Sn, a coarser mesh of k-points may change the gradient by up to a quarter, or by 0.04 × 10²¹ V/m² where it is small."]}, "run_times": {"this_property": ["r²SCAN single point with electric field gradients, 2 runs (10 atoms): 10 s (900 k-points) and 19 s (1,734 k-points) on 16 vCPUs (AMD EPYC).", "r²SCAN single point (10 atoms, 484 k-points): 31 s on 4 vCPUs (AMD EPYC).", "Together these used 9.8 vCPU-minutes."]}}